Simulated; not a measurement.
{"subject": "Diffusion of P along the Σ11 (332)[1-10] symmetric tilt boundary of Cu (fcc)", "series": ["Solutes and the host's own atoms diffusing along the Σ11 (332)[1-10] symmetric tilt boundary of Cu (fcc), in which the moving element changes", "Diffusion of P along grain boundaries of Cu (fcc), in which the boundary changes", "Diffusion of P along the Σ11 (332)[1-10] symmetric tilt boundary of metals, in which the host changes"], "method": "Plane-wave PAW r²SCAN, at a cutoff of 450 eV, with no spin–orbit coupling, zero-point energy, tunnelling or entropy. The periodic cell has 248 sites and one defect, 10.1 Å from its images. Its size is fixed, as are the atoms at its second boundary, 12.1 Å away. The perfect crystal's cell has 108 sites, and meshes that are about as dense. A learned potential proposed the defect's forms and the hops between them, some of several atoms at once, within about 4.5 Å of the boundary. An optimiser of ours then relaxed on r²SCAN's forces the forms that might be lowest, and the forms and saddles of the lowest routes, aiming at 0.03 eV/Å, on 4 k-points and with a Gaussian smearing of 0.25 eV. Those runs had no spin. It passed by those of the host's hops that the potential, corrected by the case's DFT results, put about 0.3 eV or more under their route's top. For some lesser hop it found only a path that stays under the route's top, and no saddle. Hops in which atoms pass from site to site in a ring round the cell were left out. Each relaxed hop was traced from end to end, in steps that move no atom by more than about 1 Å, so a short one may have no points but its ends and its top. No frequencies were calculated. Each energy is a single point on 21 k-points, with a search for lower electronic states, extrapolated from a smearing of 0.15 eV. There the program solves a few k-points and interpolates to the rest, and the search's trials take a coarser mesh. The other methods are such single points on r²SCAN's deciding structures, on 21 k-points, scaled to their own volume of Cu: PBEsol (360 eV, lengths × 0.9964) and RPBE (360 eV, lengths × 1.0269). Lengths, charges and moments are r²SCAN's. A route is a chain of hops that carries P on without end, at least partly along the named direction, and its migration barrier is its highest point over that defect's lowest form. A guest and its vacancy or extra atom travel together, within about half the cell's width, so routes on which they part are left out. Each activation energy counts from the lowest state in its own cell, so where the boundary binds the mover it can have a higher one than the crystal and still carry more. An activation energy adds the cost of forming that defect from the lowest state of P in the same cell, with the host's atoms taken from or given to the perfect crystal.", "known_errors": "In random cases without a gap, a second search, twice as hard and on another potential, changed the easiest direction's value by 0.03 eV on average (2% of the mean value), and by over 0.1 eV in 4 of 32, and the other direction's by 0.02 eV on average (1% of the mean value), and by over 0.1 eV in 3 of 32. In tests, mostly of metals' grain boundaries, a new search in a cell of about twice the area changed the easiest direction's value by 0.15 eV on average (8% of the mean value), and by over 0.1 eV in 7 of 12, and the other direction's by 0.13 eV on average (6% of the mean value), and by over 0.1 eV in 3 of 11. One ordered boundary or interface at 0 K isn't a real one, which is more disordered and has many routes.", "lab_check": "This sort missed its lab check, of activation energies in metals. Differences between guests in one metal were off by 0.41 eV, or 148% of their measured size. Differences between metals' self-diffusion were off by 0.50 eV, or 54% of their measured size. Most guests' measurements are of the triple product, which includes segregation, and were compared with the route's top over the guest in the perfect crystal. The median of three of our higher-energy boundaries stood for a polycrystal. Each was taken in its easiest direction, though a real polycrystal needs the harder ones too.", "clean_boundary": {"method": "r²SCAN", "crystal": "fcc", "sigma": 11, "disorientation_deg": 50.48, "energy_J_m2": 0.771, "excess_volume_A": 0.24, "work_of_separation_J_m2": 2.65, "roomiest_hole_radius_A": 2.02, "roomiest_hole_radius_in_the_bulk_A": 1.79, "repeat_in_coincidence_cells": 1, "found_by": "A search of 1,352 trials on interatomic potentials, ranked by the learned PET-MAD, varied the grains' slide, the boundary's number of atoms and its repeat, at the crystal's composition. r²SCAN relaxed the lowest candidates, and this is the lowest of those that ended soundly, or the simplest that ties with it."}, "in_the_perfect_crystal": [{"defect": "P on a site", "searched": {"PET-MAD": {"starts": 5, "forms": 1}, "r²SCAN": {"forms": 1}}, "forms": [{"form": "A", "P": {"neighbours_A": {"Cu": [2.53, 2.53, 2.53, 2.53, 2.53, 2.53, 2.53, 2.53, 2.53, 2.53, 2.53, 2.53]}, "next_atom_beyond_those_A": 3.6, "Voronoi_volume_A3": 11.4, "from_the_nearest_Cu_site_A": 0.0, "Bader_charge_e": -0.57}, "over_the_lowest_form_eV": {"r²SCAN": 0.0}}], "lowest_form_over_the_lowest_state_of_P_here_eV": {"r²SCAN": 0.0, "PBEsol": 0.0, "RPBE": 0.0}}, {"defect": "P in place of Cu, with one Cu vacancy", "searched": {"PET-MAD": {"starts": 20, "forms": 5, "paths": 9}, "r²SCAN": {"forms": 1, "paths": 2}}, "forms": [{"form": "A", "P": {"neighbours_A": {"Cu": [2.48, 2.48, 2.48, 2.48, 2.5, 2.53, 2.53, 2.53, 2.53, 2.53, 2.54]}, "next_atom_beyond_those_A": 3.59, "Voronoi_volume_A3": 12.0, "from_the_nearest_Cu_site_A": 0.01, "Bader_charge_e": -0.57}, "emptiest_Cu_site_before_it_was_emptied": {"neighbours_A": {"Cu": [2.53, 2.53, 2.53, 2.53, 2.53, 2.53, 2.53, 2.53, 2.53, 2.53, 2.53, 2.53]}, "next_atom_beyond_those_A": 3.58, "Voronoi_volume_A3": 11.4}, "nearest_atom_to_that_site_now_A": 2.47, "P_to_that_A": 2.52, "over_the_lowest_form_eV": {"r²SCAN": 0.0}}], "lowest_form_over_the_lowest_state_of_P_here_eV": {"r²SCAN": 0.89, "PBEsol": 1.01, "RPBE": 0.78}, "main_hops": [{"hop": 1, "between_forms": ["A", "A"], "atoms_that_move_A": [["P", 2.52]], "P_at_the_top": {"neighbours_A": {"Cu": [2.25, 2.25, 2.26, 2.26]}, "next_atom_beyond_those_A": 2.73, "Voronoi_volume_A3": 14.1, "Bader_charge_e": -0.41}, "top_over_its_two_ends_eV": {"r²SCAN": [0.6, 0.6]}, "top_over_the_lowest_form_eV": {"r²SCAN": 0.6}}, {"hop": 2, "between_forms": ["A", "A"], "atoms_that_move_A": [["Cu", 2.42]], "Cu_at_the_top": {"neighbours_A": {"P": [2.25], "Cu": [2.34, 2.36, 2.37, 2.68, 2.68, 2.79, 2.79]}, "next_atom_beyond_those_A": 3.22, "Voronoi_volume_A3": 14.4, "Bader_charge_e": 0.15}, "top_over_its_two_ends_eV": {"r²SCAN": [0.62, 0.62]}, "top_over_the_lowest_form_eV": {"r²SCAN": 0.62}}], "lowest_route_in_any_direction": {"hops_in_a_repeat": 4, "repeat_A": 2.53, "highest_hop": 2, "migration_barrier_eV": {"r²SCAN": 0.62, "PBEsol": 0.63, "RPBE": 0.51}}}, {"defect": "P as an interstitial, or on a site beside an interstitial Cu atom", "searched": {"PET-MAD": {"starts": 59, "forms": 5, "paths": 168}, "r²SCAN": {"forms": 1, "paths": 1, "further_tops_looked_at": 1}}, "forms": [{"form": "A", "P": {"neighbours_A": {"Cu": [2.06, 2.15, 2.15, 2.15, 2.16, 2.39]}, "next_atom_beyond_those_A": 2.72, "Voronoi_volume_A3": 9.7, "from_the_nearest_Cu_site_A": 1.21, "Bader_charge_e": -0.44}, "host_atoms_well_off_their_sites": 1, "over_the_lowest_form_eV": {"r²SCAN": 0.0}}], "lowest_form_over_the_lowest_state_of_P_here_eV": {"r²SCAN": 2.29, "PBEsol": 2.41, "RPBE": 1.87}, "main_hops": [{"hop": 1, "between_forms": ["A", "A"], "atoms_that_move_A": [["P", 1.71], ["Cu", 1.21]], "P_at_the_top": {"neighbours_A": {"Cu": [2.02, 2.02, 2.27, 2.27, 2.28, 2.28]}, "next_atom_beyond_those_A": 2.79, "Voronoi_volume_A3": 9.8, "Bader_charge_e": -0.4}, "top_over_its_two_ends_eV": {"r²SCAN": [0.63, 0.63]}, "top_over_the_lowest_form_eV": {"r²SCAN": 0.63}}], "lowest_route_in_any_direction": {"hops_in_a_repeat": 2, "repeat_A": 2.53, "highest_hop": 1, "migration_barrier_eV": {"r²SCAN": 0.63, "PBEsol": 0.64, "RPBE": 0.55}}}], "at_the_boundary": [{"defect": "P on a site", "searched": {"PET-MAD": {"starts": 27, "forms": 11}, "r²SCAN": {"forms": 1}}, "forms": [{"form": "A", "P": {"height_A": 0.58, "neighbours_A": {"Cu": [2.3, 2.33, 2.41, 2.42, 2.42, 2.42, 2.42, 2.42, 2.55, 2.56]}, "next_atom_beyond_those_A": 3.4, "Voronoi_volume_A3": 10.9, "from_the_nearest_Cu_site_A": 0.13, "Bader_charge_e": -0.58}, "over_the_lowest_form_eV": {"r²SCAN": 0.0}}], "lowest_form_over_the_lowest_state_of_P_here_eV": {"r²SCAN": 0.0, "PBEsol": 0.0, "RPBE": 0.0}}, {"defect": "P in place of Cu, with one Cu vacancy", "searched": {"PET-MAD": {"starts": 270, "forms": 232, "paths": 270}, "r²SCAN": {"forms": 14, "paths": 14, "further_tops_looked_at": 7}}, "forms": [{"form": "A", "P": {"height_A": 0.56, "neighbours_A": {"Cu": [2.28, 2.31, 2.34, 2.36, 2.36, 2.37, 2.38, 2.4, 2.47]}, "next_atom_beyond_those_A": 3.4, "Voronoi_volume_A3": 10.8, "from_the_nearest_Cu_site_A": 0.2, "Bader_charge_e": -0.58}, "emptiest_Cu_site_before_it_was_emptied": {"height_A": 0.59, "neighbours_A": {"Cu": [2.35, 2.4, 2.42, 2.42, 2.46, 2.46, 2.51, 2.51, 2.53, 2.53]}, "next_atom_beyond_those_A": 3.18, "Voronoi_volume_A3": 11.5}, "nearest_atom_to_that_site_now_A": 1.96, "P_to_that_A": 2.61, "over_the_lowest_form_eV": {"r²SCAN": 0.0}}, {"form": "B", "P": {"height_A": 0.57, "neighbours_A": {"Cu": [2.31, 2.32, 2.39, 2.4, 2.41, 2.42, 2.43, 2.47, 2.53, 2.58]}, "next_atom_beyond_those_A": 3.43, "Voronoi_volume_A3": 10.9, "from_the_nearest_Cu_site_A": 0.17, "Bader_charge_e": -0.57}, "emptiest_Cu_site_before_it_was_emptied": {"height_A": 0.59, "neighbours_A": {"Cu": [2.35, 2.4, 2.42, 2.42, 2.46, 2.46, 2.51, 2.51, 2.53, 2.53]}, "next_atom_beyond_those_A": 3.18, "Voronoi_volume_A3": 11.5}, "nearest_atom_to_that_site_now_A": 1.6, "P_to_that_A": 6.39, "host_atoms_well_off_their_sites": 1, "over_the_lowest_form_eV": {"r²SCAN": 0.31}}, {"form": "C", "P": {"height_A": 0.51, "neighbours_A": {"Cu": [2.39, 2.41, 2.41, 2.45, 2.5, 2.5, 2.5, 2.56, 2.59, 2.67, 2.85]}, "next_atom_beyond_those_A": 3.58, "Voronoi_volume_A3": 11.9, "from_the_nearest_Cu_site_A": 0.18, "Bader_charge_e": -0.58}, "emptiest_Cu_site_before_it_was_emptied": {"height_A": 0.59, "neighbours_A": {"Cu": [2.35, 2.4, 2.42, 2.42, 2.46, 2.46, 2.51, 2.51, 2.53, 2.53]}, "next_atom_beyond_those_A": 3.18, "Voronoi_volume_A3": 11.5}, "nearest_atom_to_that_site_now_A": 1.67, "P_to_that_A": 2.59, "host_atoms_well_off_their_sites": 1, "over_the_lowest_form_eV": {"r²SCAN": 0.53}}, {"form": "D", "P": {"height_A": 0.57, "neighbours_A": {"Cu": [2.3, 2.3, 2.35, 2.36, 2.42, 2.42, 2.43, 2.44, 2.62]}, "next_atom_beyond_those_A": 3.46, "Voronoi_volume_A3": 11.7, "from_the_nearest_Cu_site_A": 0.2, "Bader_charge_e": -0.56}, "emptiest_Cu_site_before_it_was_emptied": {"height_A": 0.65, "neighbours_A": {"Cu": [2.49, 2.49, 2.51, 2.51, 2.53, 2.53, 2.56, 2.59, 2.59, 2.6, 2.61, 2.61]}, "next_atom_beyond_those_A": 3.6, "Voronoi_volume_A3": 11.8}, "nearest_atom_to_that_site_now_A": 2.32, "P_to_that_A": 2.33, "over_the_lowest_form_eV": {"r²SCAN": 0.61}}, {"form": "E", "P": {"height_A": 1.17, "neighbours_A": {"Cu": [2.42, 2.42, 2.43, 2.51, 2.51, 2.51, 2.52, 2.52, 2.52]}, "next_atom_beyond_those_A": 3.23, "Voronoi_volume_A3": 13.9, "from_the_nearest_Cu_site_A": 0.13, "Bader_charge_e": -0.52}, "emptiest_Cu_site_before_it_was_emptied": {"height_A": 0.59, "neighbours_A": {"Cu": [2.35, 2.4, 2.42, 2.42, 2.46, 2.46, 2.51, 2.51, 2.53, 2.53]}, "next_atom_beyond_those_A": 3.18, "Voronoi_volume_A3": 11.5}, "nearest_atom_to_that_site_now_A": 2.27, "P_to_that_A": 2.37, "over_the_lowest_form_eV": {"r²SCAN": 0.69}}, {"form": "F", "P": {"height_A": 1.17, "neighbours_A": {"Cu": [2.28, 2.38, 2.4, 2.42, 2.43, 2.48, 2.51, 2.54, 2.71, 2.73]}, "next_atom_beyond_those_A": 3.1, "Voronoi_volume_A3": 11.8, "from_the_nearest_Cu_site_A": 0.12, "Bader_charge_e": -0.54}, "emptiest_Cu_site_before_it_was_emptied": {"height_A": 2.36, "neighbours_A": {"Cu": [2.42, 2.42, 2.44, 2.44, 2.51, 2.51, 2.52, 2.53, 2.53, 2.58, 2.58]}, "next_atom_beyond_those_A": 3.3, "Voronoi_volume_A3": 11.5}, "nearest_atom_to_that_site_now_A": 2.33, "P_to_that_A": 3.8, "over_the_lowest_form_eV": {"r²SCAN": 0.85}}], "lowest_form_over_the_lowest_state_of_P_here_eV": {"r²SCAN": 0.32, "PBEsol": 0.38, "RPBE": 0.26}, "main_hops": [{"hop": 1, "between_forms": ["A", "A"], "atoms_that_move_A": [["P", 2.69]], "P_at_the_top": {"height_A": 0.63, "neighbours_A": {"Cu": [2.16, 2.21, 2.25, 2.35, 2.38, 2.48, 2.52]}, "next_atom_beyond_those_A": 3.13, "Voronoi_volume_A3": 12.2, "Bader_charge_e": -0.5}, "top_over_its_two_ends_eV": {"r²SCAN": [0.51, 0.51]}, "top_over_the_lowest_form_eV": {"r²SCAN": 0.51}}, {"hop": 2, "between_forms": ["one that isn't listed", "B"], "atoms_that_move_A": [["Cu", 2.49], ["Cu", 0.93], ["Cu", 0.86]], "Cu_at_the_top": {"height_A": 0.61, "neighbours_A": {"Cu": [2.22, 2.3, 2.36, 2.44, 2.44, 2.58, 2.59]}, "next_atom_beyond_those_A": 3.11, "Voronoi_volume_A3": 13.4, "Bader_charge_e": 0.01}, "top_over_the_lowest_form_eV": {"r²SCAN": 0.9}}, {"hop": 3, "between_forms": ["D", "B"], "atoms_that_move_A": [["Cu", 2.34], ["Cu", 1.56]], "Cu_at_the_top": {"height_A": 0.62, "neighbours_A": {"Cu": [2.36, 2.36, 2.45, 2.46, 2.53]}, "next_atom_beyond_those_A": 2.79, "Voronoi_volume_A3": 14.9, "Bader_charge_e": 0.07}, "top_over_its_two_ends_eV": {"r²SCAN": [0.33, 0.63]}, "top_over_the_lowest_form_eV": {"r²SCAN": 0.94}}, {"hop": 4, "between_forms": ["one that isn't listed", "C"], "atoms_that_move_A": [["Cu", 2.1]], "Cu_at_the_top": {"height_A": 0.57, "neighbours_A": {"P": [2.27], "Cu": [2.32, 2.38, 2.44, 2.59, 2.66, 2.76, 2.79, 2.83]}, "next_atom_beyond_those_A": 2.93, "Voronoi_volume_A3": 13.6, "Bader_charge_e": 0.13}, "top_over_the_lowest_form_eV": {"r²SCAN": 1.09}}, {"hop": 5, "between_forms": ["one that isn't listed", "one that isn't listed"], "atoms_that_move_A": [["Cu", 2.19]], "Cu_at_the_top": {"height_A": 0.8, "neighbours_A": {"P": [2.25], "Cu": [2.42, 2.44, 2.56, 2.58, 2.7, 2.87, 2.89, 2.93, 3.03]}, "next_atom_beyond_those_A": 3.34, "Voronoi_volume_A3": 14.6, "Bader_charge_e": 0.14}, "top_over_the_lowest_form_eV": {"r²SCAN": 1.11}}, {"hop": 6, "between_forms": ["C", "D"], "atoms_that_move_A": [["P", 2.4]], "P_at_the_top": {"height_A": 0.35, "neighbours_A": {"Cu": [2.2, 2.21, 2.3, 2.3, 2.44, 2.46]}, "next_atom_beyond_those_A": 2.97, "Voronoi_volume_A3": 13.2, "Bader_charge_e": -0.47}, "top_over_its_two_ends_eV": {"r²SCAN": [0.62, 0.53]}, "top_over_the_lowest_form_eV": {"r²SCAN": 1.14}}, {"hop": 7, "between_forms": ["E", "F"], "atoms_that_move_A": [["Cu", 2.25]], "Cu_at_the_top": {"height_A": 1.28, "neighbours_A": {"Cu": [2.32, 2.42, 2.44, 2.58, 2.6, 2.83], "P": [2.54]}, "next_atom_beyond_those_A": 2.99, "Voronoi_volume_A3": 14.5, "Bader_charge_e": 0.13}, "top_over_its_two_ends_eV": {"r²SCAN": [0.48, 0.33]}, "top_over_the_lowest_form_eV": {"r²SCAN": 1.18}}], "lowest_route_along_[1-10]": {"hops_in_a_repeat": 7, "repeat_A": {"[1-10]": 2.53, "[11-3]": 0.0}, "highest_hop": 3, "migration_barrier_eV": {"r²SCAN": 0.94, "PBEsol": 0.97, "RPBE": 0.84}}, "lowest_route_along_[11-3]": {"hops_in_a_repeat": 24, "repeat_A": {"[1-10]": 0.0, "[11-3]": 11.86}, "highest_hop": 7, "migration_barrier_eV": {"r²SCAN": 1.18, "PBEsol": 1.19, "RPBE": 1.07}}}, {"defect": "P as an interstitial, or on a site beside an interstitial Cu atom", "searched": {"PET-MAD": {"starts": 182, "forms": 33, "paths": 161}, "r²SCAN": {"forms": 4, "paths": 5, "further_tops_looked_at": 1}}, "forms": [{"form": "A", "P": {"height_A": 0.47, "neighbours_A": {"Cu": [2.21, 2.23, 2.23, 2.27, 2.27, 2.28, 2.3, 2.3]}, "next_atom_beyond_those_A": 3.19, "Voronoi_volume_A3": 10.0, "from_the_nearest_Cu_site_A": 2.0, "Bader_charge_e": -0.54}, "over_the_lowest_form_eV": {"r²SCAN": 0.0}}, {"form": "B", "P": {"height_A": 0.49, "neighbours_A": {"Cu": [2.25, 2.34, 2.36, 2.37, 2.39, 2.4, 2.4, 2.42, 2.54, 2.77, 2.85]}, "next_atom_beyond_those_A": 3.37, "Voronoi_volume_A3": 10.7, "from_the_nearest_Cu_site_A": 0.3, "Bader_charge_e": -0.54}, "Cu_atom_farthest_off_a_site": {"height_A": 0.52, "neighbours_A": {"Cu": [2.25, 2.26, 2.3, 2.37, 2.37, 2.42, 2.43], "P": [2.25]}, "next_atom_beyond_those_A": 2.8, "Voronoi_volume_A3": 10.7, "from_the_nearest_Cu_site_A": 1.85}, "P_to_that_A": 2.25, "host_atoms_well_off_their_sites": 1, "over_the_lowest_form_eV": {"r²SCAN": 0.83}}, {"form": "C", "P": {"height_A": 0.97, "neighbours_A": {"Cu": [2.22, 2.35, 2.35, 2.38, 2.38, 2.48, 2.49, 2.49, 2.81, 2.86, 2.87]}, "next_atom_beyond_those_A": 3.3, "Voronoi_volume_A3": 11.3, "from_the_nearest_Cu_site_A": 0.36, "Bader_charge_e": -0.52}, "Cu_atom_farthest_off_a_site": {"height_A": 0.37, "neighbours_A": {"P": [2.22], "Cu": [2.32, 2.32, 2.33, 2.34, 2.37, 2.5, 2.51]}, "next_atom_beyond_those_A": 2.99, "Voronoi_volume_A3": 11.3, "from_the_nearest_Cu_site_A": 1.92}, "P_to_that_A": 2.22, "host_atoms_well_off_their_sites": 1, "over_the_lowest_form_eV": {"r²SCAN": 0.89}}], "lowest_form_over_the_lowest_state_of_P_here_eV": {"r²SCAN": 0.08, "PBEsol": 0.12, "RPBE": 0.01}, "main_hops": [{"hop": 1, "between_forms": ["A", "A"], "atoms_that_move_A": [["P", 2.53]], "P_at_the_top": {"height_A": 0.54, "neighbours_A": {"Cu": [2.09, 2.13, 2.22, 2.37, 2.37, 2.4, 2.41]}, "next_atom_beyond_those_A": 2.94, "Voronoi_volume_A3": 11.0, "Bader_charge_e": -0.48}, "top_over_its_two_ends_eV": {"r²SCAN": [0.7, 0.7]}, "top_over_the_lowest_form_eV": {"r²SCAN": 0.7}}, {"hop": 2, "between_forms": ["C", "B"], "atoms_that_move_A": [["P", 2.16], ["Cu", 2.01], ["Cu", 1.81]], "P_at_the_top": {"height_A": 0.8, "neighbours_A": {"Cu": [2.22, 2.23, 2.23, 2.24, 2.34, 2.37, 2.49, 2.55]}, "next_atom_beyond_those_A": 3.01, "Voronoi_volume_A3": 10.7, "Bader_charge_e": -0.48}, "top_over_its_two_ends_eV": {"r²SCAN": [0.84, 0.91]}, "top_over_the_lowest_form_eV": {"r²SCAN": 1.74}}], "lowest_route_along_[1-10]": {"hops_in_a_repeat": 1, "repeat_A": {"[1-10]": 2.53, "[11-3]": 0.0}, "highest_hop": 1, "migration_barrier_eV": {"r²SCAN": 0.7, "PBEsol": 0.69, "RPBE": 0.63}}, "lowest_route_along_[11-3]": {"hops_in_a_repeat": 8, "repeat_A": {"[1-10]": 0.0, "[11-3]": 11.86}, "highest_hop": 2, "migration_barrier_eV": {"r²SCAN": 1.74, "PBEsol": 1.78, "RPBE": 1.54}}}], "result": {"in the perfect crystal": {"carried_in_r²SCAN_by": "P in place of Cu, with one Cu vacancy", "activation_energy_eV": {"r²SCAN": 1.5, "PBEsol": 1.64, "RPBE": 1.29}}, "along [1-10]": {"carried_in_r²SCAN_by": "P as an interstitial, or on a site beside an interstitial Cu atom", "activation_energy_eV": {"r²SCAN": 0.78, "PBEsol": 0.82, "RPBE": 0.64}}, "along [11-3]": {"carried_in_r²SCAN_by": "P in place of Cu, with one Cu vacancy", "activation_energy_eV": {"r²SCAN": 1.5, "PBEsol": 1.56, "RPBE": 1.32}}, "segregation_energy_eV_negative_if_bound": {"r²SCAN": -0.57, "PBEsol": -0.54, "RPBE": -0.51}, "easiest_top_over_the_lowest_state_in_the_perfect_crystal_eV": {"r²SCAN": 0.21, "PBEsol": 0.27, "RPBE": 0.13}, "easiest_direction_less_the_perfect_crystal_eV": {"r²SCAN": -0.72, "PBEsol": -0.82, "RPBE": -0.65}, "agreement": "The methods agree on the sign. In r²SCAN, PBEsol and RPBE the activation energy is lower along the boundary. They span 0.17 eV, or 21% of the largest.", "with_the_segregation_energy_counted": {"about": "That difference plus the segregation energy is the change in the activation energy of the flux of P, while it's dilute and in equilibrium with the perfect crystal. A strongly bound one soon fills its sites, and then gains less.", "easiest_direction_less_the_perfect_crystal_eV": {"r²SCAN": -1.29, "PBEsol": -1.37, "RPBE": -1.16}, "agreement": "The methods agree on the sign. In r²SCAN, PBEsol and RPBE that flux has a lower activation energy along the boundary. They span 0.21 eV, or 15% of the largest."}, "log10_rates": {"about": "The common logarithm of (kT/h) exp(−E/kT), per second, with that activation energy as E. The prefactor is assumed, and entropies and correlation are left out, so it may be off by a few powers of ten.", "at_100_C": {"easiest direction": {"r²SCAN": 2.4, "PBEsol": 1.8, "RPBE": 4.2, "spread": 2.4}, "perfect crystal": {"r²SCAN": -7.4, "PBEsol": -9.3, "RPBE": -4.5, "spread": 4.8}}, "at_400_C": {"easiest direction": {"r²SCAN": 7.3, "PBEsol": 7.0, "RPBE": 8.4, "spread": 1.4}, "perfect crystal": {"r²SCAN": 1.9, "PBEsol": 0.9, "RPBE": 3.5, "spread": 2.6}}}}, "structures": {"of": "P as an interstitial, or on a site beside an interstitial Cu atom, at the boundary, relaxed in r²SCAN", "cell_A": [[10.1135, 0.0, 0.0], [5.0567, 11.8591, 0.0], [0.0, 0.0, 24.1077]], "boundary_at_z_A": 12.05, "symbols": "Cu Cu Cu Cu Cu Cu Cu Cu Cu Cu Cu Cu Cu Cu Cu Cu Cu Cu Cu Cu Cu Cu Cu Cu Cu Cu Cu Cu Cu Cu Cu Cu Cu Cu Cu Cu Cu Cu Cu Cu Cu Cu Cu Cu Cu Cu Cu Cu Cu Cu Cu Cu Cu Cu Cu Cu Cu Cu Cu Cu Cu Cu Cu Cu Cu Cu Cu Cu Cu Cu Cu Cu Cu Cu Cu Cu Cu Cu Cu Cu Cu Cu Cu Cu Cu Cu Cu Cu Cu Cu Cu Cu Cu Cu Cu Cu Cu Cu Cu Cu Cu Cu Cu Cu Cu Cu Cu Cu Cu Cu Cu Cu Cu Cu Cu Cu Cu Cu Cu Cu Cu Cu Cu Cu Cu Cu Cu Cu Cu Cu Cu Cu Cu Cu Cu Cu Cu Cu Cu Cu Cu Cu Cu Cu Cu Cu Cu Cu Cu Cu Cu Cu Cu Cu Cu Cu Cu Cu Cu Cu Cu Cu Cu Cu Cu Cu Cu Cu Cu Cu Cu Cu Cu Cu Cu Cu Cu Cu Cu Cu Cu Cu Cu Cu Cu Cu Cu Cu Cu Cu Cu Cu Cu Cu Cu Cu Cu Cu Cu Cu Cu Cu Cu Cu Cu Cu Cu Cu Cu Cu Cu Cu Cu Cu Cu Cu Cu Cu Cu Cu Cu Cu Cu Cu Cu Cu Cu Cu Cu Cu Cu Cu Cu Cu Cu Cu Cu Cu Cu Cu Cu Cu Cu Cu Cu Cu Cu Cu P", "lowest_form_A": [[1.26, 0.14, 0.59], [0.0, 2.31, 0.65], [1.26, 4.42, 1.07], [0.0, 6.72, 1.41], [1.26, 8.96, 1.5], [1.26, 3.03, 22.61], [0.0, 0.79, 22.69], [1.26, 10.34, 23.04], [0.0, 8.24, 23.46], [1.26, 6.07, 23.52], [3.79, 0.14, 0.59], [2.53, 2.31, 0.65], [3.79, 4.42, 1.07], [2.53, 6.72, 1.41], [3.79, 8.96, 1.5], [3.79, 3.03, 22.61], [2.53, 0.79, 22.69], [3.79, 10.34, 23.04], [2.53, 8.24, 23.46], [3.79, 6.07, 23.52], [6.32, 0.14, 0.59], [5.06, 2.31, 0.65], [6.32, 4.42, 1.07], [5.06, 6.72, 1.41], [6.32, 8.96, 1.5], [6.32, 3.03, 22.61], [5.06, 0.79, 22.69], [6.32, 10.34, 23.04], [5.06, 8.24, 23.46], [6.32, 6.07, 23.52], [8.85, 0.14, 0.59], [7.58, 2.31, 0.65], [8.85, 4.42, 1.07], [7.58, 6.72, 1.41], [8.85, 8.96, 1.5], [8.85, 3.03, 22.61], [7.58, 0.79, 22.69], [8.85, 10.34, 23.04], [7.58, 8.24, 23.46], [8.85, 6.07, 23.52], [0.0, 10.94, 2.36], [1.27, 1.3, 2.68], [0.0, 3.44, 2.97], [1.26, 5.64, 3.29], [0.0, 7.87, 3.58], [1.26, 9.92, 4.18], [-0.0, 0.21, 4.58], [1.26, 2.4, 4.9], [0.0, 4.58, 5.19], [1.26, 6.76, 5.52], [0.0, 8.88, 6.02], [1.27, 10.99, 6.52], [0.0, 1.31, 6.79], [1.27, 3.51, 7.1], [0.0, 5.67, 7.43], [1.26, 7.82, 7.86], [0.0, 9.88, 8.46], [1.27, 0.22, 8.67], [0.0, 2.45, 8.99], [1.27, 4.59, 9.35], [0.0, 6.79, 9.68], [1.26, 8.78, 10.54], [0.0, 11.03, 10.62], [1.38, 1.42, 10.79], [0.0, 3.62, 11.35], [1.27, 5.76, 11.46], [1.25, 11.69, 12.62], [0.0, 9.52, 12.68], [1.26, 7.43, 13.12], [0.0, 5.2, 13.5], [1.31, 3.04, 13.79], [-0.0, 0.8, 14.56], [1.26, 10.55, 14.74], [-0.0, 8.41, 15.03], [1.27, 6.22, 15.38], [0.0, 4.04, 15.75], [1.27, 1.94, 16.28], [0.0, 11.64, 16.65], [1.27, 9.46, 16.97], [0.0, 7.28, 17.28], [1.27, 5.1, 17.63], [0.0, 2.98, 18.12], [1.27, 0.86, 18.61], [0.0, 10.53, 18.89], [1.26, 8.35, 19.19], [0.0, 6.17, 19.52], [1.27, 4.01, 19.95], [0.0, 1.96, 20.54], [1.26, 11.58, 20.81], [0.0, 9.39, 21.12], [1.26, 7.25, 21.42], [0.0, 5.02, 21.76], [2.53, 10.94, 2.35], [3.79, 1.3, 2.69], [2.53, 3.44, 2.98], [3.79, 5.64, 3.29], [2.53, 7.86, 3.58], [3.79, 9.91, 4.16], [2.53, 0.21, 4.59], [3.8, 2.4, 4.9], [2.53, 4.58, 5.2], [3.79, 6.76, 5.51], [2.53, 8.86, 6.01], [3.79, 10.97, 6.48], [2.53, 1.32, 6.81], [3.8, 3.51, 7.11], [2.53, 5.68, 7.44], [3.79, 7.82, 7.85], [2.53, 9.87, 8.44], [3.79, 0.26, 8.74], [2.56, 2.47, 9.01], [3.8, 4.6, 9.36], [2.53, 6.81, 9.68], [3.79, 8.79, 10.55], [2.51, 11.01, 10.6], [3.83, 1.49, 10.95], [2.55, 3.59, 11.43], [3.8, 5.77, 11.47], [3.75, 11.64, 12.62], [2.52, 9.52, 12.69], [3.79, 7.43, 13.14], [2.54, 5.17, 13.49], [3.81, 2.94, 13.62], [2.55, 0.9, 14.42], [3.78, 10.51, 14.76], [2.52, 8.4, 15.05], [3.8, 6.22, 15.38], [2.54, 4.03, 15.71], [3.79, 1.94, 16.23], [2.54, 11.64, 16.66], [3.79, 9.44, 16.99], [2.53, 7.28, 17.29], [3.8, 5.1, 17.62], [2.54, 2.97, 18.11], [3.79, 0.86, 18.58], [2.53, 10.53, 18.89], [3.79, 8.34, 19.2], [2.53, 6.17, 19.53], [3.8, 4.01, 19.94], [2.53, 1.95, 20.54], [3.79, 11.58, 20.82], [2.53, 9.39, 21.12], [3.79, 7.25, 21.42], [2.53, 5.02, 21.76], [5.06, 10.94, 2.35], [6.32, 1.3, 2.69], [5.06, 3.44, 2.98], [6.32, 5.64, 3.29], [5.06, 7.86, 3.58], [6.32, 9.91, 4.16], [5.06, 0.22, 4.61], [6.32, 2.4, 4.9], [5.06, 4.58, 5.19], [6.32, 6.76, 5.51], [5.06, 8.86, 6.01], [6.32, 10.97, 6.48], [5.06, 1.32, 6.83], [6.32, 3.51, 7.11], [5.06, 5.68, 7.43], [6.32, 7.82, 7.85], [5.06, 9.86, 8.43], [6.32, 0.26, 8.74], [5.06, 2.47, 9.04], [6.32, 4.6, 9.36], [5.06, 6.82, 9.68], [6.32, 8.79, 10.55], [5.06, 11.0, 10.59], [6.3, 1.49, 10.95], [5.06, 3.59, 11.44], [6.32, 5.77, 11.47], [6.37, 11.64, 12.62], [5.06, 9.5, 12.7], [6.32, 7.43, 13.14], [5.06, 5.16, 13.49], [6.31, 2.94, 13.62], [5.06, 0.91, 14.4], [6.33, 10.51, 14.76], [5.06, 8.4, 15.06], [6.32, 6.22, 15.38], [5.06, 4.01, 15.68], [6.32, 1.94, 16.23], [5.06, 11.61, 16.72], [6.32, 9.44, 16.99], [5.06, 7.28, 17.3], [6.32, 5.1, 17.62], [5.06, 2.97, 18.09], [6.32, 0.86, 18.58], [5.06, 10.52, 18.92], [6.32, 8.34, 19.2], [5.06, 6.17, 19.52], [6.32, 4.01, 19.94], [5.06, 1.95, 20.53], [6.32, 11.58, 20.82], [5.06, 9.38, 21.13], [6.32, 7.25, 21.42], [5.06, 5.02, 21.76], [7.59, 10.94, 2.36], [8.85, 1.3, 2.68], [7.58, 3.44, 2.98], [8.85, 5.64, 3.29], [7.59, 7.86, 3.58], [8.85, 9.92, 4.18], [7.58, 0.21, 4.59], [8.85, 2.4, 4.9], [7.59, 4.58, 5.2], [8.85, 6.76, 5.52], [7.59, 8.86, 6.01], [8.85, 10.99, 6.52], [7.58, 1.32, 6.8], [8.85, 3.51, 7.1], [7.59, 5.67, 7.43], [8.86, 7.82, 7.86], [7.59, 9.87, 8.44], [8.85, 0.22, 8.67], [7.56, 2.47, 9.0], [8.85, 4.59, 9.35], [7.58, 6.81, 9.68], [8.85, 8.78, 10.54], [7.61, 11.01, 10.6], [8.75, 1.41, 10.79], [7.57, 3.59, 11.43], [8.85, 5.76, 11.46], [8.86, 11.69, 12.62], [7.59, 9.52, 12.69], [8.85, 7.43, 13.12], [7.57, 5.17, 13.49], [8.81, 3.03, 13.8], [7.57, 0.9, 14.42], [8.85, 10.55, 14.74], [7.59, 8.4, 15.05], [8.85, 6.22, 15.38], [7.57, 4.03, 15.7], [8.84, 1.94, 16.28], [7.58, 11.64, 16.66], [8.85, 9.46, 16.97], [7.59, 7.28, 17.29], [8.84, 5.1, 17.63], [7.58, 2.98, 18.1], [8.85, 0.86, 18.6], [7.58, 10.53, 18.9], [8.85, 8.35, 19.19], [7.58, 6.17, 19.52], [8.85, 4.01, 19.95], [7.58, 1.95, 20.54], [8.85, 11.58, 20.81], [7.59, 9.39, 21.12], [8.85, 7.25, 21.42], [7.58, 5.02, 21.76], [0.0, 1.67, 12.52]], "top_of_the_easiest_route_A": [[1.26, 0.14, 0.59], [0.0, 2.31, 0.65], [1.26, 4.42, 1.07], [0.0, 6.72, 1.41], [1.26, 8.96, 1.5], [1.26, 3.03, 22.61], [0.0, 0.79, 22.69], [1.26, 10.34, 23.04], [0.0, 8.24, 23.46], [1.26, 6.07, 23.52], [3.79, 0.14, 0.59], [2.53, 2.31, 0.65], [3.79, 4.42, 1.07], [2.53, 6.72, 1.41], [3.79, 8.96, 1.5], [3.79, 3.03, 22.61], [2.53, 0.79, 22.69], [3.79, 10.34, 23.04], [2.53, 8.24, 23.46], [3.79, 6.07, 23.52], [6.32, 0.14, 0.59], [5.06, 2.31, 0.65], [6.32, 4.42, 1.07], [5.06, 6.72, 1.41], [6.32, 8.96, 1.5], [6.32, 3.03, 22.61], [5.06, 0.79, 22.69], [6.32, 10.34, 23.04], [5.06, 8.24, 23.46], [6.32, 6.07, 23.52], [8.85, 0.14, 0.59], [7.58, 2.31, 0.65], [8.85, 4.42, 1.07], [7.58, 6.72, 1.41], [8.85, 8.96, 1.5], [8.85, 3.03, 22.61], [7.58, 0.79, 22.69], [8.85, 10.34, 23.04], [7.58, 8.24, 23.46], [8.85, 6.07, 23.52], [0.0, 10.94, 2.36], [1.26, 1.3, 2.68], [-0.0, 3.43, 2.97], [1.26, 5.63, 3.29], [0.0, 7.85, 3.58], [1.26, 9.9, 4.17], [-0.0, 0.19, 4.57], [1.26, 2.38, 4.89], [0.0, 4.55, 5.19], [1.27, 6.74, 5.52], [0.0, 8.85, 6.02], [1.27, 10.96, 6.51], [-0.0, 1.29, 6.77], [1.27, 3.48, 7.09], [0.01, 5.64, 7.44], [1.27, 7.79, 7.87], [-0.0, 9.85, 8.45], [1.26, 0.11, 8.56], [-0.02, 2.43, 8.97], [1.27, 4.54, 9.36], [0.01, 6.75, 9.69], [1.26, 8.76, 10.53], [0.01, 11.01, 10.61], [1.27, 1.22, 10.58], [-0.0, 3.52, 11.42], [1.27, 5.71, 11.49], [1.27, 11.68, 12.62], [0.01, 9.5, 12.68], [1.27, 7.43, 13.11], [-0.03, 5.24, 13.53], [1.26, 3.28, 14.17], [0.01, 0.91, 14.38], [1.26, 10.55, 14.74], [-0.0, 8.41, 15.03], [1.26, 6.24, 15.4], [-0.08, 4.13, 15.87], [1.26, 1.96, 16.3], [0.0, 11.66, 16.64], [1.27, 9.47, 16.96], [-0.0, 7.3, 17.29], [1.26, 5.14, 17.7], [-0.01, 2.99, 18.13], [1.26, 0.87, 18.59], [0.0, 10.54, 18.88], [1.26, 8.37, 19.2], [-0.01, 6.2, 19.55], [1.26, 4.02, 19.97], [-0.0, 1.96, 20.53], [1.26, 11.6, 20.8], [0.0, 9.4, 21.12], [1.26, 7.27, 21.43], [-0.0, 5.03, 21.76], [2.53, 10.94, 2.36], [3.8, 1.29, 2.69], [2.53, 3.43, 2.97], [3.79, 5.63, 3.29], [2.53, 7.85, 3.58], [3.79, 9.9, 4.17], [2.53, 0.19, 4.57], [3.8, 2.38, 4.9], [2.53, 4.55, 5.19], [3.79, 6.73, 5.52], [2.53, 8.85, 6.02], [3.8, 10.96, 6.5], [2.53, 1.29, 6.78], [3.81, 3.48, 7.1], [2.53, 5.64, 7.44], [3.78, 7.77, 7.86], [2.53, 9.85, 8.45], [3.78, 0.21, 8.72], [2.55, 2.43, 8.97], [3.79, 4.55, 9.37], [2.52, 6.75, 9.69], [3.78, 8.73, 10.54], [2.52, 11.01, 10.61], [3.82, 1.43, 10.91], [2.54, 3.52, 11.42], [3.79, 5.71, 11.47], [3.78, 11.64, 12.6], [2.53, 9.5, 12.68], [3.8, 7.42, 13.12], [2.56, 5.24, 13.53], [3.79, 2.98, 13.67], [2.52, 0.9, 14.39], [3.8, 10.56, 14.74], [2.53, 8.41, 15.03], [3.82, 6.26, 15.4], [2.6, 4.13, 15.87], [3.78, 1.95, 16.22], [2.53, 11.66, 16.64], [3.79, 9.48, 16.97], [2.53, 7.3, 17.29], [3.83, 5.15, 17.68], [2.54, 2.99, 18.13], [3.8, 0.87, 18.57], [2.53, 10.54, 18.88], [3.79, 8.37, 19.2], [2.53, 6.2, 19.55], [3.8, 4.02, 19.95], [2.53, 1.96, 20.54], [3.79, 11.59, 20.8], [2.53, 9.4, 21.12], [3.8, 7.27, 21.43], [2.53, 5.03, 21.76], [5.06, 10.94, 2.35], [6.32, 1.29, 2.69], [5.06, 3.43, 2.97], [6.32, 5.62, 3.29], [5.05, 7.84, 3.58], [6.32, 9.88, 4.14], [5.06, 0.2, 4.6], [6.32, 2.38, 4.91], [5.06, 4.55, 5.2], [6.32, 6.72, 5.52], [5.05, 8.82, 6.0], [6.32, 10.92, 6.41], [5.06, 1.29, 6.82], [6.32, 3.47, 7.12], [5.06, 5.63, 7.44], [6.32, 7.76, 7.85], [5.05, 9.8, 8.4], [6.32, 0.22, 8.73], [5.07, 2.43, 9.05], [6.32, 4.56, 9.37], [5.06, 6.76, 9.68], [6.32, 8.73, 10.54], [5.03, 10.92, 10.56], [6.33, 1.46, 10.96], [5.06, 3.55, 11.45], [6.32, 5.73, 11.47], [6.32, 11.54, 12.55], [5.05, 9.47, 12.68], [6.32, 7.4, 13.14], [5.07, 5.15, 13.5], [6.32, 2.93, 13.62], [5.05, 0.91, 14.38], [6.32, 10.54, 14.73], [5.06, 8.42, 15.04], [6.32, 6.24, 15.39], [5.07, 4.03, 15.69], [6.32, 1.94, 16.21], [5.06, 11.66, 16.64], [6.32, 9.48, 16.97], [5.07, 7.32, 17.3], [6.32, 5.12, 17.62], [5.06, 2.98, 18.08], [6.32, 0.87, 18.57], [5.06, 10.55, 18.89], [6.32, 8.38, 19.2], [5.07, 6.2, 19.55], [6.32, 4.02, 19.93], [5.06, 1.96, 20.52], [6.32, 11.59, 20.81], [5.06, 9.4, 21.12], [6.32, 7.27, 21.44], [5.06, 5.03, 21.76], [7.59, 10.93, 2.35], [8.85, 1.3, 2.69], [7.58, 3.43, 2.97], [8.85, 5.63, 3.29], [7.59, 7.84, 3.58], [8.85, 9.9, 4.17], [7.58, 0.2, 4.6], [8.85, 2.38, 4.89], [7.58, 4.55, 5.2], [8.86, 6.73, 5.52], [7.59, 8.82, 6.0], [8.85, 10.96, 6.5], [7.59, 1.29, 6.82], [8.84, 3.48, 7.1], [7.59, 5.63, 7.44], [8.86, 7.77, 7.86], [7.59, 9.8, 8.4], [8.86, 0.21, 8.71], [7.58, 2.43, 9.05], [8.86, 4.55, 9.37], [7.59, 6.76, 9.68], [8.86, 8.73, 10.54], [7.62, 10.92, 10.56], [8.84, 1.43, 10.91], [7.59, 3.55, 11.44], [8.86, 5.71, 11.47], [8.87, 11.64, 12.6], [7.6, 9.47, 12.68], [8.85, 7.42, 13.11], [7.58, 5.15, 13.5], [8.86, 2.98, 13.67], [7.6, 0.91, 14.38], [8.84, 10.56, 14.74], [7.58, 8.42, 15.04], [8.82, 6.26, 15.4], [7.57, 4.03, 15.69], [8.86, 1.95, 16.21], [7.58, 11.66, 16.64], [8.85, 9.48, 16.97], [7.58, 7.32, 17.3], [8.81, 5.15, 17.68], [7.59, 2.98, 18.08], [8.85, 0.87, 18.57], [7.59, 10.55, 18.89], [8.85, 8.37, 19.2], [7.57, 6.2, 19.55], [8.84, 4.02, 19.95], [7.58, 1.96, 20.52], [8.85, 11.59, 20.8], [7.59, 9.4, 21.12], [8.85, 7.27, 21.43], [7.58, 5.03, 21.76], [1.27, 1.9, 12.6]]}, "run_times": ["search for forms and paths on the learned potential PET-MAD, 19 runs (107 to 249 atoms): 2 to 2,527 s each on 8 vCPUs (AMD EPYC, AMD EPYC 9755, Intel Xeon).", "search for forms and paths on the learned potential PET-MAD, 2 runs (247 to 249 atoms): 2,126 to 7,432 s each on 16 vCPUs (AMD EPYC 9755, Intel Xeon 6975P-C).", "force constants on the learned potential PET-MAD, from which DFT's optimiser starts, 19 runs (247 to 249 atoms): 92 to 423 s each on 8 vCPUs (AMD EPYC 9755).", "r²SCAN relaxations of forms, paths and saddles in the DFT code, 23 runs (247 to 249 atoms): 14 to 141 s each on one H100.", "r²SCAN single point, with a search for lower electronic states, in the DFT code, 19 runs (247 to 249 atoms): 73 to 95 s each on one H100.", "PBEsol stresses of the perfect crystal, for its lattice, in the DFT code (1 atoms): 4 s on 16 vCPUs (AMD EPYC).", "PBEsol single point, with a search for lower electronic states, in the DFT code, 9 runs (247 to 249 atoms): 38 to 47 s each on one H100.", "RPBE stresses of the perfect crystal, for its lattice, in the DFT code (1 atoms): 5 s on 16 vCPUs (AMD EPYC).", "RPBE single point, with a search for lower electronic states, in the DFT code, 9 runs (247 to 249 atoms): 40 to 58 s each on one H100.", "r²SCAN single point, with a search for lower electronic states, in the DFT code, 4 runs (107 to 248 atoms): 30 to 76 s each on one H200.", "PBEsol single point, with a search for lower electronic states, in the DFT code (248 atoms): 39 s on one H200.", "RPBE single point, with a search for lower electronic states, in the DFT code (248 atoms): 40 s on one H200.", "r²SCAN relaxations of forms, paths and saddles in the DFT code, 8 runs (107 to 109 atoms): 58 to 1,344 s each on 8 vCPUs (AMD EPYC).", "r²SCAN single point, with a search for lower electronic states, in the DFT code, 4 runs (108 to 109 atoms): 359 to 371 s each on 16 vCPUs (AMD EPYC).", "PBEsol single point, with a search for lower electronic states, in the DFT code, 7 runs (107 to 109 atoms): 307 to 333 s each on 8 vCPUs (AMD EPYC).", "RPBE single point, with a search for lower electronic states, in the DFT code, 7 runs (107 to 109 atoms): 325 to 412 s each on 8 vCPUs (AMD EPYC)."]}